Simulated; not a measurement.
{"formula": "CuAu4Zn2Ge", "space_group": "R-3m", "property": "electric field gradients and quadrupole couplings", "method": {"name": "r²SCAN", "program": "dft", "known_error": "These runs use's own PAW data, which differ from the ground state's."}, "notes": ["The gradients are for atoms at rest. Vzz is the tensor's principal value of largest size. A coupling is the size of eQVzz/h, for the isotope's tabulated quadrupole moment Q (Stone, IAEA, INDC(NDS)-0833, 2021). A site's number counts its element's sites in the structure's order.", "Spin–orbit coupling is left out, which can move the gradients at and beside Au. In our tests it moved some heavy elements' by next to nothing, and Bi's in Bi₂Se₃ by over half."], "caution": "Some of these results are doubtful; see the notes after them.", "structure": {"cell": {"a": 4.411, "c": 22.857}, "sites": [["Cu", "3a", 0, 0, 0], ["Au", "6c", 0, 0, 0.1196], ["Au", "6c", 0, 0, 0.3737], ["Zn", "6c", 0, 0, 0.2573], ["Ge", "3b", 0, 0, 0.5]], "relaxed_in": "r²SCAN", "starting_structure": "a calculated one from the Alexandria database"}, "values": {"sites": {"Cu": {"Vzz_1e21_V_per_m2": -0.31, "asymmetry": 0.0, "isotope": "63Cu", "quadrupole_coupling_size_MHz": 1.66, "highest_NQR_line_MHz": 0.83}, "Au1": {"Vzz_1e21_V_per_m2": -2.13, "asymmetry": 0.0, "Vzz_axis": "along c (towards a neighbouring Cu)", "isotope": "197Au", "quadrupole_coupling_size_MHz": 28.2, "highest_NQR_line_MHz": 14.1}, "Au2": {"Vzz_1e21_V_per_m2": 5.08, "asymmetry": 0.0, "Vzz_axis": "along c (along its bonds to Ge and Zn)", "isotope": "197Au", "quadrupole_coupling_size_MHz": 67.2, "highest_NQR_line_MHz": 33.6}, "Zn": {"Vzz_1e21_V_per_m2": 2.38, "asymmetry": 0.0, "isotope": "67Zn", "quadrupole_coupling_size_MHz": 7.02, "highest_NQR_line_MHz": 2.11}, "Ge": {"Vzz_1e21_V_per_m2": 3.32, "asymmetry": 0.0, "isotope": "73Ge", "quadrupole_coupling_size_MHz": 15.7, "highest_NQR_line_MHz": 2.62}}}, "ground_state": {"method": "r²SCAN", "program": "dft", "energy_above_hull_meV_per_atom": 104, "magnetic_order": "none"}, "notes_on_the_results": {"notes": ["At Au1, a coarser mesh of k-points changes the gradient by 8%.", "At Au2, a coarser mesh of k-points changes the gradient by 7%.", "By Löwdin's projections in the DFT code, Au1's d orbitals hold 9.71 electrons, and dxy + dx²−y² − (dxz + dyz)/2 − dz² is −0.04, with z along the axis of Vzz; Au2's d orbitals hold 9.77 electrons, and dxy + dx²−y² − (dxz + dyz)/2 − dz² is +0.02, with z along the axis of Vzz. These counts move charge from anions to cations, so they compare only between sites with like neighbours, and to about 0.03 electron. A positive imbalance makes Vzz more positive, but uneven p orbitals, which aren't counted, often outweigh it.", "The gradient at Au1 and Au2 is less sure than the known error says. Those of linear gold(I) were 11 to 38% too small, and those of square-planar gold(III) up to 1.9 mm/s off, most of all where the measured one is near zero.", "At Cu, Zn and Ge, a coarser mesh of k-points may change the gradient by up to a quarter, or by 0.04 × 10²¹ V/m² where it is small."]}, "run_times": {"this_property": ["r²SCAN single point with electric field gradients (8 atoms, 4,000 k-points): 2.4 min on 4 vCPUs (Intel Xeon).", "r²SCAN single point with electric field gradients on a coarser k-mesh as a check (8 atoms, 1,728 k-points): 59 s on 4 vCPUs (Intel Xeon).", "r²SCAN single point (8 atoms, 864 k-points): 62 s on 4 vCPUs (Intel Xeon).", "Together these used 18 vCPU-minutes."]}}